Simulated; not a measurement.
{"material": "amorphous Hf₀.₅Nb₀.₅O₁.₆₄N₀.₄₁ on GaN", "family": "amorphous insulators on GaN and silicon carbide", "design": {"channel": "GaN", "host": "Nb", "guest": "Hf", "share": 0.5, "nitrogen": 0.2}, "what": "one cell of amorphous Hf₀.₅Nb₀.₅O₁.₆₄N₀.₄₁", "formula": "Hf17Nb17N15O54", "method": "Quenched from the melt with the learned potential PET-MAD, which also gave the vibrations, and relaxed with its cell in r²SCAN (our DFT code). The gap with vibrations is from one snapshot, so its difference from the gap at rest is noisy. A gap is at Γ. It passes over one filled level for every 20 anions, and up to as many empty ones that are spread over fewer than ten atoms. The optical permittivity is from r²SCAN in VASP.", "check_against_measurements": {"summary": "Barriers for holes were compared with 18 photoemission values from three groups, mostly of simple oxides on GaN. A change of insulator within one group's values was 0.63 eV off, against 1.03 eV for predicting no change, but among the metal oxides alone it was hardly better than predicting no change. Barriers for electrons failed the same check (1.6 eV off, no better than no change), and oxynitrides, the interface's own dipole and the other properties are unchecked.", "properties": {"barrier for holes": {"bar": "missed, with an error in a change of 0.63 eV, where 0.5 was allowed and predicting no change gives 1.03", "least_change_taken_as_resolved": "0.65 eV"}}, "failed": {"barrier for electrons": "an error in a change of 1.63 eV, against a bar of 0.50 and 1.60 for predicting no change"}}, "known_limit": "Against 12 measured cases on GaN and SiC, ten of this method's conduction edges were within about 0.8 eV, as often high as low. MgO's was about 3 eV too low, and that of an oxide of Al and Ti 1.5 eV too high. So a change in the barrier for electrons between insulators was no better than predicting none.", "caveats": ["By our own rule, a cell is partly crystallised if its cations' strongest Bragg peak is over half a perfect crystal's. Glassy ones have 0.15 to 0.4 of it, and some lie between.", "The hybrid's gaps of these glasses can miss those of real films by about 2 eV either way. Silica's is 9.9 eV against a measured 8.9 (Afanas'ev and Stesmans, 2000), and MgO's barriers on GaN are 2.3 eV for holes and 0.1 for electrons, against a measured 1.2 and 2.8 (Supardan and colleagues, 2019)."], "quench_ps": 13.8, "partly_crystallised": false, "gap_ev": {"r2scan": 2.935, "hse06": 3.821, "dielectric_dependent_pbe0": 4.188, "dielectric_dependent_pbe0_with_vibrations": 4.144}, "cations": {"Hf": {"anions_around": 6.235, "median_bond_angstrom": 2.115}, "Nb": {"anions_around": 5.706, "median_bond_angstrom": 2.026}}, "largest_force_left_ev_angstrom": 0.026, "structure_from_learned_potential": {"lattice_angstrom": [[11.387, 0.0, 0.0], [0.0, 11.387, 0.0], [0.0, 0.0, 11.387]], "sites_fractional": [["O", 0.4623, 0.8329, 0.6], ["Hf", 0.709, 0.3454, 0.5686], ["Hf", 0.8125, 0.9237, 0.5657], ["O", 0.1138, 0.8623, 0.3055], ["Hf", 0.2985, 0.2255, 0.7071], ["O", 0.3633, 0.2263, 0.3131], ["O", 0.5975, 0.0769, 0.1238], ["Hf", 0.2641, 0.897, 0.3998], ["O", 0.2183, 0.7464, 0.0379], ["O", 0.2825, 0.0502, 0.4681], ["Nb", 0.0958, 0.4279, 0.0019], ["O", 0.733, 0.6739, 0.0355], ["O", 0.8908, 0.7992, 0.4487], ["O", 0.9931, 0.8537, 0.8841], ["O", 0.4351, 0.1253, 0.6841], ["Nb", 0.921, 0.8583, 0.2867], ["O", 0.9969, 0.5528, 0.4689], ["N", 0.831, 0.325, 0.7278], ["Nb", 0.5981, 0.1064, 0.7163], ["N", 0.054, 0.5366, 0.1283], ["O", 0.8615, 0.8117, 0.6875], ["Hf", 0.62, 0.7514, 0.1466], ["O", 0.1371, 0.1788, 0.6128], ["O", 0.3678, 0.1681, 0.0838], ["N", 0.6055, 0.453, 0.6772], ["O", 0.3522, 0.9734, 0.2469], ["O", 0.9426, 0.315, 0.255], ["O", 0.0737, 0.0561, 0.0499], ["O", 0.5864, 0.3751, 0.2014], ["O", 0.7787, 0.1816, 0.2558], ["Nb", 0.6661, 0.6026, 0.655], ["Nb", 0.3157, 0.7165, 0.655], ["Nb", 0.547, 0.8482, 0.7443], ["N", 0.8649, 0.013, 0.3765], ["O", 0.8183, 0.0978, 0.0091], ["O", 0.7676, 0.9, 0.9341], ["O", 0.779, 0.5138, 0.5366], ["Nb", 0.7498, 0.3601, 0.2148], ["O", 0.7874, 0.7443, 0.2541], ["Hf", 0.8246, 0.2443, 0.9105], ["O", 0.1826, 0.7144, 0.7545], ["O", 0.524, 0.3181, 0.5356], ["N", 0.1337, 0.3781, 0.4005], ["O", 0.2972, 0.9698, 0.9959], ["O", 0.8977, 0.2567, 0.5039], ["Nb", 0.2183, 0.1206, 0.0043], ["Hf", 0.1025, 0.7125, 0.9061], ["O", 0.6911, 0.1715, 0.602], ["O", 0.9418, 0.6373, 0.9316], ["Nb", 0.9777, 0.1968, 0.6649], ["Hf", 0.932, 0.9542, 0.0163], ["O", 0.8159, 0.9497, 0.1764], ["Nb", 0.4298, 0.4432, 0.627], ["Nb", 0.9278, 0.4523, 0.767], ["N", 0.6451, 0.724, 0.785], ["Hf", 0.0139, 0.4729, 0.2964], ["O", 0.7741, 0.3384, 0.0552], ["O", 0.9633, 0.1598, 0.8219], ["Nb", 0.7032, 0.0307, 0.2959], ["Nb", 0.4394, 0.1009, 0.2125], ["N", 0.6727, 0.7108, 0.5119], ["N", 0.6603, 0.1635, 0.8664], ["N", 0.826, 0.5111, 0.2578], ["N", 0.4021, 0.7759, 0.3854], ["Nb", 0.6542, 0.0243, 0.973], ["Hf", 0.5149, 0.3279, 0.3604], ["O", 0.2684, 0.5599, 0.5862], ["O", 0.4357, 0.4805, 0.3839], ["Hf", 0.8226, 0.6329, 0.4122], ["O", 0.8183, 0.5845, 0.7492], ["Nb", 0.9262, 0.1799, 0.3618], ["Hf", 0.3842, 0.8223, 0.9925], ["O", 0.233, 0.6146, 0.2852], ["Hf", 0.2249, 0.2115, 0.4323], ["Hf", 0.4078, 0.6244, 0.2908], ["Hf", 0.131, 0.7169, 0.1949], ["O", 0.5858, 0.6683, 0.3048], ["O", 0.2341, 0.8047, 0.5479], ["N", 0.3771, 0.3754, 0.7598], ["O", 0.6624, 0.953, 0.452], ["Hf", 0.822, 0.7497, 0.8413], ["O", 0.5645, 0.136, 0.331], ["N", 0.9566, 0.3854, 0.9195], ["Nb", 0.5656, 0.8063, 0.4236], ["N", 0.054, 0.3943, 0.6675], ["N", 0.6644, 0.9542, 0.6799], ["O", 0.5987, 0.8905, 0.2638], ["O", 0.4643, 0.6183, 0.651], ["Hf", 0.8834, 0.6388, 0.1198], ["O", 0.9833, 0.6699, 0.2912], ["O", 0.3886, 0.7845, 0.8206], ["O", 0.4456, 0.6932, 0.1209], ["O", 0.1725, 0.2892, 0.0469], ["O", 0.9214, 0.0523, 0.6155], ["O", 0.1646, 0.5355, 0.9049], ["O", 0.5284, 0.9832, 0.8548], ["Nb", 0.1267, 0.4704, 0.5366], ["O", 0.6946, 0.3425, 0.391], ["O", 0.0818, 0.1379, 0.3517], ["O", 0.2997, 0.3238, 0.5523], ["O", 0.5518, 0.8712, 0.0331], ["O", 0.2192, 0.1546, 0.8491], ["N", 0.9756, 0.8045, 0.1184]]}, "structure_after_r2scan": {"lattice_angstrom": [[11.108, 0.304, 0.362], [0.304, 11.46, 0.125], [0.362, 0.125, 11.468]], "sites_fractional": [["O", 0.4496, 0.8438, 0.6044], ["Hf", 0.7104, 0.3358, 0.5697], ["Hf", 0.8133, 0.9088, 0.5727], ["O", 0.1097, 0.8494, 0.2932], ["Hf", 0.2819, 0.2407, 0.7073], ["O", 0.3671, 0.2436, 0.3126], ["O", 0.5801, 0.081, 0.1323], ["Hf", 0.2561, 0.896, 0.3748], ["O", 0.2266, 0.7452, 0.0353], ["O", 0.3272, 0.0481, 0.3979], ["Nb", 0.0981, 0.4389, 0.9814], ["O", 0.733, 0.682, 0.0402], ["O", 0.8927, 0.7884, 0.4467], ["O", 0.0447, 0.8827, 0.886], ["O", 0.4263, 0.135, 0.6968], ["Nb", 0.9203, 0.8537, 0.2848], ["O", 0.9946, 0.5367, 0.4558], ["N", 0.8363, 0.3097, 0.7209], ["Nb", 0.5923, 0.1044, 0.729], ["N", 0.0597, 0.5384, 0.1158], ["O", 0.869, 0.8035, 0.6988], ["Hf", 0.6218, 0.763, 0.1655], ["O", 0.1457, 0.1624, 0.6038], ["O", 0.3384, 0.1521, 0.1178], ["N", 0.5994, 0.4477, 0.6843], ["O", 0.3497, 0.9358, 0.2081], ["O", 0.9464, 0.3074, 0.2513], ["O", 0.054, 0.0767, 0.0633], ["O", 0.5879, 0.3908, 0.2147], ["O", 0.7836, 0.1744, 0.2545], ["Nb", 0.6562, 0.5962, 0.6594], ["Nb", 0.3069, 0.7317, 0.5963], ["Nb", 0.5302, 0.8453, 0.7565], ["N", 0.874, 0.0063, 0.371], ["O", 0.8118, 0.0967, 0.0123], ["O", 0.7807, 0.9005, 0.932], ["O", 0.7734, 0.5076, 0.5367], ["Nb", 0.756, 0.362, 0.2171], ["O", 0.7857, 0.744, 0.259], ["Hf", 0.8209, 0.241, 0.9103], ["O", 0.2214, 0.7333, 0.7392], ["O", 0.5268, 0.3126, 0.5427], ["N", 0.1364, 0.3644, 0.3838], ["O", 0.2819, 0.9885, 0.9888], ["O", 0.9035, 0.2399, 0.5021], ["Nb", 0.2022, 0.1333, 0.0113], ["Hf", 0.1278, 0.7268, 0.8926], ["O", 0.6957, 0.1644, 0.6129], ["O", 0.9541, 0.6642, 0.9265], ["Nb", 0.9747, 0.1724, 0.6605], ["Hf", 0.9403, 0.9551, 0.0088], ["O", 0.7958, 0.9433, 0.1792], ["Nb", 0.428, 0.4506, 0.6154], ["Nb", 0.9259, 0.4394, 0.7505], ["N", 0.6303, 0.7151, 0.7895], ["Hf", 0.018, 0.4614, 0.283], ["O", 0.7803, 0.3359, 0.0581], ["O", 0.9599, 0.1422, 0.8199], ["Nb", 0.7013, 0.0315, 0.3017], ["Nb", 0.4235, 0.0853, 0.2346], ["N", 0.6768, 0.7195, 0.5234], ["N", 0.6584, 0.1657, 0.8705], ["N", 0.8274, 0.51, 0.2546], ["N", 0.3843, 0.7635, 0.4114], ["Nb", 0.6536, 0.0262, 0.9814], ["Hf", 0.518, 0.3204, 0.3669], ["O", 0.2589, 0.5746, 0.5554], ["O", 0.442, 0.4786, 0.4095], ["Hf", 0.8229, 0.6273, 0.4092], ["O", 0.8133, 0.5762, 0.7522], ["Nb", 0.9328, 0.1691, 0.3563], ["Hf", 0.3814, 0.8464, 0.0337], ["O", 0.2407, 0.6014, 0.2834], ["Hf", 0.2264, 0.211, 0.4291], ["Hf", 0.4156, 0.6194, 0.3091], ["Hf", 0.1382, 0.7007, 0.188], ["O", 0.5884, 0.6734, 0.328], ["O", 0.1988, 0.8467, 0.5363], ["N", 0.353, 0.3923, 0.7451], ["O", 0.6682, 0.9472, 0.4571], ["Hf", 0.8052, 0.7398, 0.8465], ["O", 0.5597, 0.1348, 0.3405], ["N", 0.9574, 0.3902, 0.9044], ["Nb", 0.5603, 0.8105, 0.4452], ["N", 0.0702, 0.3913, 0.6565], ["N", 0.6573, 0.9474, 0.6884], ["O", 0.5756, 0.8999, 0.2853], ["O", 0.464, 0.6235, 0.6309], ["Hf", 0.8888, 0.6471, 0.1148], ["O", 0.9838, 0.6602, 0.2843], ["O", 0.4013, 0.81, 0.8677], ["O", 0.4525, 0.7025, 0.1477], ["O", 0.1748, 0.3087, 0.0473], ["O", 0.927, 0.0321, 0.6142], ["O", 0.176, 0.5441, 0.8869], ["O", 0.5343, 0.989, 0.8673], ["Nb", 0.1378, 0.4611, 0.518], ["O", 0.7035, 0.3323, 0.3927], ["O", 0.0952, 0.1213, 0.3507], ["O", 0.2919, 0.3294, 0.5409], ["O", 0.5603, 0.8792, 0.0481], ["O", 0.2034, 0.1828, 0.8565], ["N", 0.9775, 0.8072, 0.1174]]}, "run_times": ["r²SCAN and HSE06 on the channel's crystal in our DFT code (4 atoms): 11 s on 16 vCPUs (Intel Xeon).", "melt, quench and vibrations of the glass with PET-MAD, 6 runs (103 atoms): 875 to 1,107 s each on 4 vCPUs (Intel Xeon).", "r²SCAN relaxation of the glass in our DFT code, 6 runs (103 atoms): 410 to 1,751 s each on 16 vCPUs (AMD EPYC, Intel Xeon).", "levels of the glass in our DFT code, once with HSE06 and twice with dielectric-dependent PBE0, 6 runs (103 atoms): 524 to 1,019 s each on 16 vCPUs (Intel Xeon).", "melt and quench of the insulator on the channel with PET-MAD, 10 runs (286 atoms): 669 to 1,629 s each on 16 vCPUs (AMD EPYC, Intel Xeon).", "r²SCAN relaxation of the stack in our DFT code, 10 runs (376 atoms): 386 to 1,459 s each on 16 vCPUs (AMD EPYC, Intel Xeon)."]}